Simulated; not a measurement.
{"formula": "La2ScAlO6", "space_group": "P2_1/c", "property": "effective masses", "method": {"name": "r²SCAN without spin–orbit coupling or phonons, as the bare bands' conductivity masses, averaged over each edge's carriers at 300 K", "program": "The DFT code and BoltzTraP2 26.3.1"}, "notes": ["A carrier's mass is the harmonic mean over directions.", "The distance to the next band is the least at one k-point, among the states within 0.1 eV of the edge.", "Coordinates of k are in the reciprocal axes of the conventional cell.", "The remaining notes are on the crystal's structure and ground state.", "The gap in r²SCAN is typically 20 to 30% too narrow, by our tests."], "caution": "Some of these results are doubtful; see the notes after them.", "structure": {"cell": {"a": 5.555, "b": 5.548, "c": 9.593, "beta": 125.12}, "sites": [["La", "4e", 0.257, 0.0227, 0.7509], ["Sc", "2a", 0, 0, 0], ["Al", "2d", 0.5, 0, 0.5], ["O", "4e", 0.1869, 0.0118, 0.2605], ["O", "4e", 0.2743, 0.7136, 0.0391], ["O", "4e", 0.3273, 0.2322, 0.0394]], "relaxed_in": "r²SCAN", "starting_structure": "a calculated one from the Alexandria database"}, "values": {"electron_mass_mₑ": 4.3, "electron_masses_by_direction_mₑ": {"along b": 3.4, "at 3° from the normal to the ab plane": 4.2, "at 3° from a": 6.0}, "electron_density_of_states_mass_mₑ": 4.4, "effective_density_of_conduction_states_at_300_K_per_cm3": 2.3e+20, "conduction_bottom_at": "Γ", "distance_to_the_next_conduction_band_eV": 0.01, "hole_mass_mₑ": 2.0, "hole_masses_by_direction_mₑ": {"at 8° from c": 1.2, "along b": 2.2, "at 8° from the normal to the bc plane": 5.9}, "hole_density_of_states_mass_mₑ": 3.5, "effective_density_of_valence_states_at_300_K_per_cm3": 1.7e+20, "valence_top_at": "zone-boundary point k = (0.5, 0, 0)", "distance_to_the_next_valence_band_eV": 0.01}, "ground_state": {"method": "r²SCAN", "program": "dft", "energy_above_hull_meV_per_atom": 17, "magnetic_order": "none"}, "notes_on_the_results": {"on_the_method": {"known_error": "We have no test on bands as narrow as its electrons', whose masses depend strongly on the functional, and whose real carriers often hop as small polarons, while in our tests the holes' masses of nine semiconductors were 13% off HSE06's."}}, "run_times": {"this_property": ["r²SCAN single point with band energies, 5 runs (20 atoms, 36 k-points): from 12 s (bands at 67 k-points) to 22 s (bands at 320 k-points) on 16 vCPUs (AMD EPYC), summing to 86 s.", "r²SCAN single point with band energies (20 atoms, 36 k-points, bands at 18 k-points): 12 s on 4 vCPUs (AMD EPYC).", "BoltzTraP2, band interpolation and Boltzmann transport (20 atoms, 16 bands, 592 irreducible k-points): 29 s on 4 vCPUs (Intel Xeon).", "Together these used 26 vCPU-minutes."]}}